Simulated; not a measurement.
{"formula": "GeVI4", "space_group": "C2/m", "property": "band gap", "method": {"name": "HSE06, without phonons or spin–orbit coupling, but for the values that name the coupling", "program": "dft", "known_error": "In our tests on 44 magnetic insulators of 3d metals, HSE06 missed the measured gap, mostly an edge of absorption, by 0.7 eV on average, and was usually too wide."}, "notes": ["Excitations within a partly filled d shell can absorb light far below this gap.", "That is with the moments along c, and is only an estimate, since a magnet's band edges may be other states in the two methods.", "Coordinates of k are in the reciprocal axes of the conventional cell.", "The remaining notes are on the crystal's structure and ground state.", "r²SCAN+U+rVV10 can choose the wrong magnetic order, or give one to a crystal that really has none."], "values": {"band_gap_eV": 2.62, "gap_type": "direct", "valence_top_at": "zone-boundary point k = (1, 0, 0)", "conduction_bottom_at": "zone-boundary point k = (1, 0, 0)", "least_direct_gap_eV": 2.62, "band_gap_with_spin_orbit_eV": 2.56, "sizes_of_the_largest_moments_within_atomic_spheres_μB": {"V": 2.71}}, "structure": {"cell": {"a": 15.409, "b": 4.157, "c": 7.236, "beta": 117.81}, "sites": [["Ge", "2a", 0, 0, 0], ["V", "2d", 0, 0.5, 0.5], ["I", "4i", 0.1209, 0, 0.7764], ["I", "4i", 0.3754, 0, 0.6974]], "relaxed_in": "r²SCAN+U+rVV10 (U = 1 eV on V)", "starting_structure": "a calculated one from the Alexandria database"}, "ground_state": {"method": "r²SCAN+U+rVV10", "program": "dft", "energy_above_hull_meV_per_atom": 7, "band_gap_eV": 2.11, "band_gap_with_spin_orbit_eV": 2.05, "magnetic_order": "ferromagnetic"}, "notes_on_the_results": {"notes": ["Both edges belong to the majority spin.", "The gap with spin–orbit coupling is HSE06's, less the 0.06 eV that the coupling takes from the gap in r²SCAN+U+rVV10 on this structure."]}, "run_times": {"this_property": ["HSE06 single point with band energies (6 atoms, 45 k-points, bands at 8 k-points, spin-polarised): 52 s on 16 vCPUs (Intel Xeon)."]}}